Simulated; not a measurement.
{"formula": "SrPd3Ag9", "space_group": "C2/m", "property": "optical response and colour of a metal", "method": {"name": "r²SCAN", "program": "dft", "known_error": "In our tests on 21 metals, its reflectance near 633 nm missed the measured one by 4 percentage points in the median, but by 19 to 28 in copper, TiN and AuAl₂, and in an earlier test by 38 in VN."}, "notes": ["The spectrum is that of independent particles, without local fields or spin–orbit coupling. The free electrons' damping isn't calculated, but taken as 0.1 eV. The transitions between bands are smeared by 0.1 eV, and their lifetimes, which would smooth peaks and dips, are left out.", "A reflectance is a flat surface's at normal incidence, and the colour is that of its mirror reflection in daylight. They and ε are means over polarisations. The film is free-standing and has that mean ε, and the sunlight is AM1.5G. The sphere is far smaller than the wavelength, and a value for a range is a mean over photon energy.", "r²SCAN puts the filled d bands of Ag too high, so any transitions from them begin too low, in a true metal by some tenths of an eV.", "The lowest plasmon is taken as the first energy at which ε₁ rises through zero with an ε₂ under 2, or under 5 if that zero is sharp. The strongest peak of energy loss can lie far higher."], "structure": {"cell": {"a": 5.472, "b": 13.243, "c": 7.16, "beta": 111.38}, "sites": [["Sr", "2a", 0, 0, 0], ["Pd", "2c", 0, 0, 0.5], ["Pd", "4e", 0.25, 0.25, 0], ["Ag", "2d", 0, 0.5, 0.5], ["Ag", "8j", 0.1102, 0.3886, 0.2213], ["Ag", "8j", 0.1607, 0.1772, 0.3481]], "relaxed_in": "r²SCAN", "starting_structure": "a calculated one from the Alexandria database"}, "values": {"unscreened_plasma_energy_of_free_electrons_eV": 5.34, "least_unscreened_plasma_energy_over_polarisations_eV": 5.21, "polarisation_of_plasmon_and_onset": "none, as they are those of the mean ε", "lowest_plasmon_eV": 7.05, "interband_onset_eV": null, "reflectance_percent": {"450 nm": 49, "550 nm": 56, "633 nm": 64, "650 nm": 66}, "permittivity_at_633_nm": {"ε1": -7.9, "ε2": 9.1}, "interband_ε2": {"0.5 eV": 61, "0.75 eV": 48, "1 eV": 31, "1.25 eV": 17, "1.5 eV": 12, "2 eV": 8.7, "3 eV": 7.7, "5 eV": 3.7}, "plasmonic_quality_−ε1/ε2_at_633_nm": 0.87, "colour_CIELAB": {"L*": 80, "a*": 3, "b*": 7, "C*": 8}, "sunlight_absorbed_by_an_opaque_piece_percent": 31, "daylight_through_a_10_nm_film_percent": 41, "width_of_hyperbolic_range_eV": 0.0, "absorption_of_a_small_sphere_in_water_um2_per_um3": {"400 to 700 nm": 29, "700 to 1350 nm": 4.5}, "mean_interband_ε2_from_800_to_2500_nm": 32}, "ground_state": {"method": "r²SCAN", "program": "dft", "energy_above_hull_meV_per_atom": 23, "magnetic_order": "none"}, "notes_on_the_results": {"notes": ["The free electrons' plasma energy is 5.34 eV (5.5 at 45° from a, 5.3 along b and 5.2 at 24° from c). With the transitions between bands, the lowest plasmon lies at 7.05 eV, where the mean ε₁ rises through zero and ε₂, with the free electrons' part, is 2.0.", "The mean ε₂ of the transitions between bands is already over 1 at 0.3 eV, the lowest energy that is looked at, so no onset is given. A clear window, in which it stays under 1 just above the plasmon, is looked for only where the plasmon lies under 5 eV.", "At 633 nm, depending on the polarisation, the reflectance runs from 61 to 65%, a contrast of 4 points.", "The absorption of a small sphere of it in water has no strong, clear peak between 0.5 and 5 eV, but rises to 101 μm² per μm³ by 5 eV. The sphere's plasmon needs ε₁ near −3.5 and a small ε₂.", "From 6.92 eV to 7.28 eV, ε₁ is negative for one polarisation and positive for another. But to count as hyperbolic it has to be larger in size than ε₂ in both, and no such range is 0.05 eV wide. Within that stretch it comes nearest at 7.09 eV, where ε is −0.18 + 1.9i at 15° from a and 0.18 + 1.9i along b."]}, "run_times": {"this_property": ["r²SCAN single point with independent-particle optics (13 atoms, 288 k-points, 211 bands, k·p interpolation between the k-points): 1.8 min on 16 vCPUs (Intel Xeon)."]}}